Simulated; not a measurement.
{"formula": "CaPd5P", "space_group": "P4/mmm", "property": "optical response and colour of a metal", "method": {"name": "r²SCAN", "program": "dft", "known_error": "In our tests on 21 metals, its reflectance near 633 nm missed the measured one by 4 percentage points in the median, but by 19 to 28 in copper, TiN and AuAl₂, and in an earlier test by 38 in VN."}, "notes": ["The spectrum is that of independent particles, without local fields or spin–orbit coupling. The free electrons' damping isn't calculated, but taken as 0.1 eV. The transitions between bands are smeared by 0.1 eV, and their lifetimes, which would smooth peaks and dips, are left out.", "A reflectance is a flat surface's at normal incidence, and the colour is that of its mirror reflection in daylight. They and ε are means over polarisations. The film is free-standing and has that mean ε, and the sunlight is AM1.5G. The sphere is far smaller than the wavelength, and a value for a range is a mean over photon energy.", "The lowest plasmon is taken as the first energy at which ε₁ rises through zero with an ε₂ under 2, or under 5 if that zero is sharp. The strongest peak of energy loss can lie far higher."], "structure": {"cell": {"a": 3.972, "c": 7.143}, "sites": [["Ca", "1a", 0, 0, 0], ["Pd", "1c", 0.5, 0.5, 0], ["Pd", "4i", 0, 0.5, 0.3054], ["P", "1d", 0.5, 0.5, 0.5]], "relaxed_in": "r²SCAN", "starting_structure": "a guess, made by putting other elements into another crystal's structure, and relaxing or resizing it with learned potentials"}, "values": {"unscreened_plasma_energy_of_free_electrons_eV": 3.92, "least_unscreened_plasma_energy_over_polarisations_eV": 3.76, "polarisation_of_plasmon_and_onset": "along c", "lowest_plasmon_eV": 6.16, "interband_onset_eV": 0.33, "reflectance_percent": {"450 nm": 49, "550 nm": 58, "633 nm": 55, "650 nm": 55}, "permittivity_at_633_nm": {"ε1": 1.4, "ε2": 23}, "interband_ε2": {"0.5 eV": 15, "0.75 eV": 15, "1 eV": 30, "1.25 eV": 34, "1.5 eV": 23, "2 eV": 23, "3 eV": 11, "5 eV": 6.8}, "colour_CIELAB": {"L*": 80, "a*": -2, "b*": 6, "C*": 7}, "sunlight_absorbed_by_an_opaque_piece_percent": 45, "daylight_through_a_10_nm_film_percent": 23, "width_of_hyperbolic_range_eV": 0.0, "absorption_of_a_small_sphere_in_water_um2_per_um3": {"400 to 700 nm": 17, "700 to 1350 nm": 4.7}, "mean_interband_ε2_from_800_to_2500_nm": 24}, "ground_state": {"method": "r²SCAN", "program": "dft", "energy_above_hull_meV_per_atom": 51, "magnetic_order": "none"}, "notes_on_the_results": {"notes": ["The free electrons' plasma energy is 3.92 eV (3.8 across c and 4.2 along c). The plasmon is given for light polarised along c, where the crystal conducts best. That polarisation's ε₁ first rises through zero at 0.72 eV, but with an ε₂ of 13 that is too damped to count as a plasmon. The lowest zero that is sharp, or has little loss, is the plasmon at 6.16 eV. By axis, the lowest plasmons are: none under 8 eV (a zero at 0.66 eV is too damped) across c and 6.16 eV (a zero at 0.72 eV is too damped) along c.", "Up to 8 eV, the mean ε₂ of the transitions between bands has a local peak of 36 at 1.2 eV. For light polarised along c, the ε₂ of the transitions between bands first reaches 1 at 0.33 eV. A clear window, in which it stays under 1 just above the plasmon, is looked for only where the plasmon lies under 5 eV.", "At 633 nm, by axis, ε is −1.2 + 25i across c and 6.6 + 20i along c. Depending on the polarisation, it reflects 58% across c and 50% along c, a contrast of 8 points.", "The absorption of a small sphere of it in water has no strong, clear peak between 0.5 and 5 eV, but rises to 67 μm² per μm³ by 5 eV. The sphere's plasmon needs ε₁ near −3.5 and a small ε₂.", "From 3.67 eV to 4.86 eV, ε₁ is negative for one polarisation and positive for another, and that is the widest of several such stretches. But to count as hyperbolic it has to be larger in size than ε₂ in both, and no such range is 0.05 eV wide. Within that stretch it comes nearest at 4.64 eV, where ε is 1.1 + 7.8i across c and −1.2 + 7.2i along c."]}, "run_times": {"this_property": ["r²SCAN single point with independent-particle optics (7 atoms, 512 k-points, 118 bands, k·p interpolation between the k-points): 79 s on 4 vCPUs (AMD EPYC)."]}}